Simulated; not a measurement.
{"material": "amorphous SiO₂/largely crystalline HfO₂ with an oxide layer of 50% In and 50% Zr", "family": "dipole layers between amorphous silica and largely crystalline hafnia", "design": {"dopant": "Zr", "codopant": "In", "share": 50}, "added_cations_1e14_per_cm2": {"In": 3.63, "Zr": 3.63}, "method": "Learned potentials made this structure. NEP89 quenched the two films, and PET-MAD relaxed them, and then, with every mass set to 25 u, melted the middle of the stack at 5000 K, held it at 3200 K for 4.5 ps, cooled it to 1400 K in 9 ps and then to 100 K, and relaxed it. r²SCAN at 500 eV (PAW, Γ point, dipole correction) then relaxed it for up to 12 steps, towards 0.12 eV/Å. Atoms tagged 0 stayed where the potentials put them, and those tagged 2 moved as one body. The undoped stacks' and crystalline oxides' values were calculated beforehand in the DFT code, with the same PAW files. A threshold shift is the vacuum step of a blank, which is the same stack with a layer of HfO₂, less this stack's.", "check_against_measurements": "This method missed its check: for six elements, differences between mean shifts were 0.32 V off, where 0.25 was allowed and predicting no change gives 0.44. That supports a large change's direction, and not its size. The other quantities are unchecked. No measured shift was compared for In. No measured shift was compared for Zr.", "limits": "There is no silicon channel, gate metal or fixed charge, and the layer was put at the interface by hand. The potentials have no explicit long-range electrostatics. PET-MAD's energies favour large dipoles more than r²SCAN's do, so it probably exaggerates differences between layers. The slab's free faces can set its gap. The melt's height is fixed by an assumed volume for each oxide, which the added thickness mostly repeats.", "note": "This is one small glass. Its step scatters from glass to glass by 0.6 to 1.2 V, depending on the layer, so only the mean of many is a prediction. A state's shares are as the DFT code divides it among the atoms, and another division would give other shares.", "zero_of_the_shifts": "The blank only adds HfO₂ to HfO₂, which should shift nothing, yet its vacuum step lies 0.26 ± 0.05 V from that of the stack with no layer, for an unknown cause. So the zero of these shifts is unsure by about that much, and those from the blank were mostly more negative than the measured ones. This layer's mean shift is negative from the blank and positive from the stack with no layer, so the calculation doesn't show which way it moves a threshold.", "threshold_shift_of_all_cells_V": {"mean": -0.121, "standard_error": 0.066, "cells": 128, "mean_from_the_stack_with_no_layer": 0.144}, "r2SCAN": {"vacuum_step_hafnia_less_silica_eV": -2.001, "slab_gap_eV": 3.437, "highest_filled_state_shares": {"O": 0.95, "Si": 0.02, "Hf": 0.0, "In": 0.02, "Zr": 0.01}, "lowest_empty_state_shares": {"O": 0.51, "Si": 0.02, "Hf": 0.04, "In": 0.36, "Zr": 0.07}, "threshold_shift_V": 1.253, "largest_force_left_eV_per_angstrom": 0.09, "dopants": {"In": {"effective_coordination_number": 4.54, "oxygen_bond_angstrom": 2.115, "share_of_its_oxygens_on_Si": 0.35, "share_of_its_oxygens_on_Hf": 0.35}, "Zr": {"effective_coordination_number": 4.4, "oxygen_bond_angstrom": 2.017, "share_of_its_oxygens_on_Si": 0.47, "share_of_its_oxygens_on_Hf": 0.07}}, "Si_O_Si_bridges": 41, "oxygens_on_one_Si": 14, "O_O_bonds": 0}, "structure_from_the_learned_potentials": {"cell_angstrom": [10.5, 10.5, 29.0], "elements": "O Si Si O Si Si O O O O O O O O Si Si O Si O O Si O Si O O O O O O O O O Si Si Si Si O Si O O O O O O O O O Si Si Si O O Si O Si Si Si O O Si O Si O O O O O O O O Si O O O O Hf O Hf Hf O O Hf O O Hf O O O O O O O O O Hf O O O O Hf Hf O Hf Hf Hf O O Hf O Hf O O Hf Hf Hf O Hf O Hf Hf O Hf O O O O O O O O O O O O Hf O O Hf O O Hf Hf O O O In O O In O O O O O O Zr Zr Zr O Zr O O O In O In", "tags": "0011110101001001111010101000011110000011100111111000010001011110000010012121122121112112222211121212122112222122222112121111111221211112222112121111111111111111111111", "positions_angstrom": [[3.792, 8.636, 7.659], [7.759, 6.128, 5.926], [3.153, 1.293, 9.05], [5.471, 8.841, 12.535], [0.137, 8.641, 9.007], [2.012, 9.832, 10.998], [2.529, 9.743, 5.73], [3.939, 5.075, 9.801], [0.84, 8.974, 7.533], [9.776, 7.254, 9.075], [9.82, 1.981, 8.062], [0.315, 0.647, 6.042], [1.369, 8.688, 10.046], [5.934, 2.507, 5.636], [5.158, 8.145, 8.4], [8.677, 9.553, 11.052], [10.423, 2.303, 13.111], [4.034, 2.875, 14.554], [5.071, 10.019, 16.053], [5.305, 6.587, 8.018], [3.042, 3.98, 10.624], [7.894, 6.068, 7.537], [5.454, 2.81, 12.031], [7.062, 10.428, 5.59], [7.477, 2.664, 9.576], [6.581, 5.103, 5.478], [7.075, 1.338, 7.788], [5.059, 8.904, 5.353], [7.426, 7.683, 5.517], [4.94, 8.399, 9.955], [6.723, 6.873, 11.069], [5.582, 1.792, 10.712], [9.062, 2.92, 9.3], [0.003, 4.905, 6.065], [1.467, 10.311, 6.815], [2.9, 5.617, 5.859], [6.392, 8.9, 7.658], [5.436, 4.038, 5.943], [6.646, 3.894, 12.183], [7.142, 9.465, 10.584], [9.96, 2.476, 10.57], [0.161, 3.307, 5.912], [8.515, 2.015, 5.739], [1.521, 6.73, 16.709], [2.721, 2.742, 9.621], [1.702, 4.511, 11.316], [4.056, 3.579, 11.796], [10.165, 1.419, 11.752], [6.142, 1.773, 9.108], [7.073, 1.446, 6.169], [10.377, 5.223, 7.664], [4.625, 1.343, 8.367], [3.629, 8.592, 6.023], [8.956, 4.595, 9.51], [6.535, 8.962, 6.019], [9.963, 1.967, 6.442], [4.356, 5.309, 8.283], [2.562, 2.693, 13.903], [9.2, 5.596, 5.344], [6.656, 10.318, 16.386], [2.552, 9.011, 12.259], [6.056, 8.367, 11.138], [9.568, 9.688, 9.675], [1.372, 5.433, 5.391], [4.016, 4.548, 5.272], [2.956, 5.472, 7.484], [5.168, 4.098, 7.558], [2.117, 0.875, 7.888], [3.13, 0.178, 10.219], [3.246, 7.139, 5.451], [9.157, 5.873, 8.517], [8.874, 0.454, 11.888], [4.396, 7.373, 23.728], [6.857, 9.505, 17.823], [0.898, 10.187, 23.683], [6.226, 10.28, 19.654], [0.941, 1.083, 19.686], [0.898, 3.567, 22.193], [4.398, 8.819, 22.206], [9.332, 7.02, 15.349], [6.15, 4.982, 21.712], [2.7, 5.134, 19.643], [9.958, 4.051, 17.812], [7.878, 1.026, 19.891], [4.397, 3.566, 22.195], [9.43, 5.218, 12.708], [4.286, 4.438, 14.952], [6.15, 10.232, 21.722], [0.897, 4.932, 23.668], [7.895, 10.186, 23.682], [7.9, 4.933, 23.668], [2.648, 4.981, 21.712], [4.291, 6.239, 19.482], [8.032, 3.79, 19.897], [2.555, 10.276, 19.65], [7.895, 2.129, 23.724], [9.602, 6.599, 18.045], [7.895, 7.373, 23.727], [1.377, 1.455, 16.54], [6.146, 6.228, 23.298], [7.982, 7.761, 18.445], [4.395, 2.127, 23.726], [0.898, 8.82, 22.208], [0.866, 2.527, 18.198], [7.646, 2.363, 18.361], [2.648, 2.452, 21.911], [9.648, 7.706, 21.916], [7.897, 8.82, 22.207], [9.646, 10.232, 21.726], [6.137, 5.405, 19.416], [6.146, 7.706, 21.915], [2.647, 10.233, 21.724], [9.646, 6.227, 23.298], [9.646, 0.985, 23.307], [2.647, 6.228, 23.298], [0.925, 9.037, 20.06], [9.67, 5.139, 19.591], [0.897, 2.129, 23.723], [9.66, 0.045, 19.569], [6.147, 0.981, 23.305], [3.192, 1.259, 18.425], [0.834, 7.881, 18.234], [2.346, 9.313, 17.828], [4.327, 3.691, 19.996], [5.178, 2.211, 13.551], [6.182, 3.913, 17.964], [7.322, 9.397, 15.184], [9.646, 2.454, 21.913], [4.401, 10.185, 23.68], [4.404, 9.44, 20.027], [4.398, 4.932, 23.668], [1.072, 6.366, 19.567], [0.848, 3.796, 20.041], [9.54, 1.572, 18.166], [3.206, 0.228, 16.531], [9.648, 4.981, 21.711], [6.145, 2.453, 21.912], [7.896, 3.568, 22.194], [2.648, 7.707, 21.916], [2.594, 3.943, 17.956], [4.408, 2.899, 18.058], [2.647, 0.983, 23.306], [7.876, 9.01, 20.093], [0.897, 7.373, 23.727], [2.514, 10.263, 14.777], [5.505, 8.228, 14.454], [9.705, 9.136, 18.1], [0.912, 4.311, 15.12], [10.245, 5.498, 16.281], [1.536, 6.397, 13.644], [0.957, 0.451, 11.576], [3.616, 7.636, 14.946], [7.95, 6.346, 19.937], [7.227, 1.295, 16.588], [8.98, 8.356, 12.116], [7.51, 5.658, 12.408], [0.716, 4.55, 13.053], [8.845, 8.402, 14.17], [0.11, 9.376, 14.286], [1.904, 8.397, 13.955], [5.739, 1.487, 18.752], [7.053, 6.876, 13.902], [6.46, 6.691, 17.91], [1.117, 1.323, 14.484], [4.12, 2.107, 16.062], [2.757, 5.687, 15.352]]}, "structure_after_r2SCAN": {"cell_angstrom": [10.5, 10.5, 29.0], "elements": "O Si Si O Si Si O O O O O O O O Si Si O Si O O Si O Si O O O O O O O O O Si Si Si Si O Si O O O O O O O O O Si Si Si O O Si O Si Si Si O O Si O Si O O O O O O O O Si O O O O Hf O Hf Hf O O Hf O O Hf O O O O O O O O O Hf O O O O Hf Hf O Hf Hf Hf O O Hf O Hf O O Hf Hf Hf O Hf O Hf Hf O Hf O O O O O O O O O O O O Hf O O Hf O O Hf Hf O O O In O O In O O O O O O Zr Zr Zr O Zr O O O In O In", "tags": "0011110101001001111010101000011110000011100111111000010001011110000010012121122121112112222211121212122112222122222112121111111221211112222112121111111111111111111111", "positions_angstrom": [[3.792, 8.636, 7.659], [7.759, 6.128, 5.926], [3.175, 1.231, 9.041], [5.593, 8.62, 12.54], [0.16, 8.609, 8.99], [2.111, 9.675, 10.92], [2.529, 9.743, 5.73], [4.017, 5.003, 9.811], [0.84, 8.974, 7.533], [9.759, 7.255, 9.064], [9.82, 1.981, 8.062], [0.315, 0.647, 6.042], [1.416, 8.549, 9.993], [5.934, 2.507, 5.636], [5.158, 8.145, 8.4], [8.793, 9.458, 11.078], [10.698, 2.089, 13.111], [4.389, 2.373, 14.538], [5.581, 9.499, 15.987], [5.305, 6.587, 8.018], [3.21, 3.864, 10.655], [7.894, 6.068, 7.537], [5.646, 2.619, 11.985], [7.062, 10.428, 5.59], [7.496, 2.679, 9.55], [6.581, 5.103, 5.478], [7.075, 1.338, 7.788], [5.059, 8.904, 5.353], [7.426, 7.683, 5.517], [5.009, 8.381, 9.963], [6.816, 6.762, 10.938], [5.697, 1.608, 10.676], [9.087, 2.895, 9.327], [0.003, 4.905, 6.065], [1.467, 10.311, 6.815], [2.9, 5.617, 5.859], [6.392, 8.9, 7.658], [5.436, 4.038, 5.943], [6.835, 3.713, 12.094], [7.258, 9.364, 10.628], [9.989, 2.405, 10.603], [0.161, 3.307, 5.912], [8.515, 2.015, 5.739], [1.988, 6.19, 16.637], [2.778, 2.653, 9.679], [1.867, 4.38, 11.343], [4.251, 3.433, 11.801], [10.292, 1.29, 11.738], [6.16, 1.745, 9.083], [7.073, 1.446, 6.169], [10.377, 5.223, 7.664], [4.625, 1.343, 8.367], [3.629, 8.592, 6.023], [8.998, 4.599, 9.554], [6.535, 8.962, 6.019], [9.963, 1.967, 6.442], [4.356, 5.309, 8.283], [2.948, 2.054, 13.922], [9.2, 5.596, 5.344], [7.18, 9.82, 16.322], [2.748, 8.818, 12.102], [6.162, 8.254, 11.105], [9.65, 9.684, 9.683], [1.372, 5.433, 5.391], [4.016, 4.548, 5.272], [2.956, 5.472, 7.484], [5.168, 4.098, 7.558], [2.117, 0.875, 7.888], [3.19, 0.057, 10.138], [3.246, 7.139, 5.451], [9.157, 5.873, 8.517], [8.998, 0.346, 11.928], [4.975, 6.768, 23.663], [7.415, 8.954, 17.722], [1.477, 9.582, 23.618], [6.784, 9.685, 19.584], [1.495, 0.493, 19.629], [1.477, 2.963, 22.128], [4.977, 8.214, 22.141], [9.65, 6.592, 15.44], [6.729, 4.378, 21.647], [3.276, 4.553, 19.586], [10.519, 3.504, 17.754], [8.423, 0.433, 19.842], [4.976, 2.962, 22.13], [9.611, 5.202, 12.656], [4.594, 3.933, 14.945], [6.729, 9.628, 21.657], [1.476, 4.328, 23.603], [8.474, 9.582, 23.618], [8.479, 4.329, 23.603], [3.227, 4.376, 21.647], [4.871, 5.657, 19.473], [8.605, 3.208, 19.861], [3.123, 9.705, 19.579], [8.474, 1.524, 23.659], [10.172, 6.045, 18.042], [8.474, 6.769, 23.662], [1.849, 0.924, 16.459], [6.726, 5.624, 23.233], [8.537, 7.187, 18.352], [4.975, 1.522, 23.661], [1.477, 8.216, 22.144], [1.419, 1.963, 18.159], [8.192, 1.786, 18.339], [3.227, 1.848, 21.846], [10.227, 7.101, 21.852], [8.476, 8.215, 22.142], [10.225, 9.628, 21.662], [6.715, 4.825, 19.37], [6.726, 7.101, 21.85], [3.226, 9.629, 21.659], [10.226, 5.623, 23.233], [10.225, 0.381, 23.242], [3.226, 5.624, 23.233], [1.515, 8.452, 20.005], [10.244, 4.566, 19.543], [1.476, 1.524, 23.658], [10.217, -0.532, 19.512], [6.726, 0.377, 23.24], [3.7, 0.723, 18.358], [1.402, 7.324, 18.184], [2.892, 8.77, 17.75], [4.89, 3.098, 19.94], [5.521, 1.892, 13.439], [6.746, 3.336, 17.93], [7.863, 9.015, 15.07], [10.226, 1.849, 21.848], [4.98, 9.58, 23.615], [4.966, 8.86, 19.961], [4.978, 4.328, 23.604], [1.659, 5.785, 19.506], [1.413, 3.208, 19.989], [10.086, 1.009, 18.137], [3.659, -0.264, 16.444], [10.227, 4.376, 21.646], [6.725, 1.849, 21.847], [8.475, 2.963, 22.129], [3.227, 7.102, 21.851], [3.151, 3.368, 17.913], [4.966, 2.333, 17.996], [3.226, 0.379, 23.241], [8.433, 8.419, 20.014], [1.476, 6.768, 23.662], [2.968, 9.778, 14.71], [5.867, 7.91, 14.391], [10.282, 8.576, 18.044], [1.262, 3.916, 14.947], [10.664, 5.022, 16.236], [1.752, 6.095, 13.591], [1.064, 0.284, 11.536], [3.989, 7.157, 14.729], [8.52, 5.775, 19.877], [7.736, 0.798, 16.55], [9.186, 8.208, 12.038], [7.699, 5.476, 12.153], [0.8, 4.307, 12.983], [9.263, 7.907, 14.096], [0.5, 9.018, 14.203], [2.318, 8.04, 13.796], [6.263, 0.891, 18.711], [7.378, 6.594, 13.758], [7.015, 6.109, 17.864], [1.415, 0.791, 14.375], [4.642, 1.574, 16.005], [3.113, 5.254, 15.148]]}, "run_times": ["melt and quench of 2 cells with the learned potential PET-MAD, 64 runs (166 atoms): 2,356 to 4,833 s each on 4 vCPUs (AMD EPYC, Intel Xeon).", "r²SCAN relaxation, 128 runs (166 atoms): 92 to 1,070 s each on 16 vCPUs (AMD EPYC, Intel Xeon).", "HSE06 single point, 4 runs (166 atoms): 469 to 972 s each on 16 vCPUs (AMD EPYC, Intel Xeon)."]}